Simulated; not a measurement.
{"formula": "YbNiSn", "space_group": "Pnma", "property": "optical response and colour of a metal", "method": {"name": "r²SCAN", "program": "dft", "known_error": "In our tests on 21 metals, its reflectance near 633 nm missed the measured one by 4 percentage points in the median, but by 19 to 28 in copper, TiN and AuAl₂, and in an earlier test by 38 in VN."}, "notes": ["The spectrum is that of independent particles, without local fields or spin–orbit coupling. The free electrons' damping isn't calculated, but taken as 0.1 eV. The transitions between bands are smeared by 0.1 eV, and their lifetimes, which would smooth peaks and dips, are left out.", "A reflectance is a flat surface's at normal incidence, and the colour is that of its mirror reflection in daylight. They and ε are means over polarisations. The film is free-standing and has that mean ε, and the sunlight is AM1.5G. The sphere is far smaller than the wavelength, and a value for a range is a mean over photon energy.", "Correlation, which makes the electrons of a narrow f band heavier, is left out, so the real plasma energies are probably lower. r²SCAN misplaces the f levels of Yb, so the transitions from or to them are unreliable.", "The lowest plasmon is taken as the first energy at which ε₁ rises through zero with an ε₂ under 2, or under 5 if that zero is sharp. The strongest peak of energy loss can lie far higher. Over 8 eV ε₁ often grazes zero, so the plasmon can be many eV wide, and another zero could have counted. Its energy hasn't been tested against measurement.", "The remaining notes are on the crystal's structure and ground state.", "r²SCAN binds trivalent Yb too weakly, by about 0.6 eV for each Yb atom beyond its usual error, and divalent YbCl₂ by 0.4, in our tests against measurement. It also puts Yb's filled 4f levels too high, which narrows the gap of a compound of divalent Yb or closes it."], "caution": "The crystal's structure or ground state is in some doubt; see the notes after the results.", "structure": {"cell": {"a": 7.136, "b": 4.458, "c": 7.556}, "sites": [["Yb", "4c", -0.0164, 0.25, 0.1936], ["Ni", "4c", 0.1984, 0.25, 0.591], ["Sn", "4c", 0.3187, 0.25, 0.9158]], "relaxed_in": "r²SCAN", "starting_structure": "a measured one from the Crystallography Open Database"}, "values": {"unscreened_plasma_energy_of_free_electrons_eV": 2.93, "least_unscreened_plasma_energy_over_polarisations_eV": 2.39, "polarisation_of_plasmon_and_onset": "along b", "lowest_plasmon_eV": 13.73, "interband_onset_eV": null, "reflectance_percent": {"450 nm": 45, "550 nm": 48, "633 nm": 51, "650 nm": 52}, "permittivity_at_633_nm": {"ε1": -1.7, "ε2": 16}, "interband_ε2": {"0.5 eV": 73, "0.75 eV": 49, "1 eV": 28, "1.25 eV": 19, "1.5 eV": 16, "2 eV": 15, "3 eV": 9.0, "5 eV": 6.5}, "plasmonic_quality_−ε1/ε2_at_633_nm": 0.11, "colour_CIELAB": {"L*": 75, "a*": 1, "b*": 4, "C*": 4}, "sunlight_absorbed_by_an_opaque_piece_percent": 44, "daylight_through_a_10_nm_film_percent": 33, "width_of_hyperbolic_range_eV": 0.0, "absorption_of_a_small_sphere_in_water_um2_per_um3": {"400 to 700 nm": 21, "700 to 1350 nm": 7.4}, "mean_interband_ε2_from_800_to_2500_nm": 34}, "ground_state": {"method": "r²SCAN", "program": "dft", "energy_above_hull_meV_per_atom": 0, "magnetic_order": "none"}, "notes_on_the_results": {"notes": ["The free electrons' plasma energy is 2.93 eV (2.9 along a, 3.4 along b and 2.4 along c). The plasmon is given for light polarised along b, where the crystal conducts best. That polarisation's ε₁ first rises through zero at 1.94 eV, but with an ε₂ of 11 that is too damped to count as a plasmon. The lowest zero that is sharp, or has little loss, is the plasmon at 13.73 eV.", "For light polarised along b, the ε₂ of the transitions between bands is already over 1 at 0.3 eV, the lowest energy that is looked at, so no onset is given. A clear window, in which it stays under 1 just above the plasmon, is looked for only where the plasmon lies under 5 eV.", "At 633 nm, by axis, ε is −3.7 + 19i along a, 0.35 + 11i along b and −1.8 + 17i along c. Depending on the polarisation, it reflects 57% along a, 43% along b and 53% along c, a contrast of 14 points.", "The absorption of a small sphere of it in water has no strong, clear peak between 0.5 and 5 eV, but rises to 70 μm² per μm³ by 5 eV. The sphere's plasmon needs ε₁ near −3.5 and a small ε₂.", "From 2.16 eV to 4.09 eV, ε₁ is negative for one polarisation and positive for another, and that is the widest of several such stretches. But to count as hyperbolic it has to be larger in size than ε₂ in both, and no such range is 0.05 eV wide. Within that stretch it comes nearest at 2.40 eV, where ε is −3.3 + 11i along a, −0.17 + 10i along b and 4.2 + 14i along c.", "The remaining notes are on the crystal's structure and ground state.", "Learned potentials relaxed some other structures of this formula and put them higher, and DFT didn't calculate them, so one may still be lower.", "Spin–orbit coupling takes the ground state's density of states at the Fermi level from 1.00 to 2.05 per eV per atom. So large a change may come from a sharp peak, and is then unreliable."]}, "run_times": {"this_property": ["r²SCAN single point with independent-particle optics (12 atoms, 240 k-points, 120-point k-mesh for the optics, 226 bands, k·p interpolation between the k-points): 4.6 min on 4 vCPUs (AMD EPYC)."]}}